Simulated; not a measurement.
{"formula": "SrN2", "space_group": "P4_2/mnm", "property": "electric field gradients and quadrupole couplings", "method": {"name": "r²SCAN", "program": "dft", "known_error": "In our tests on 74 crystals, none a known magnet or with a U, 83 quadrupole couplings lay typically 10% from the measured ones, but small ones can be far off, and in four salts with nearly degenerate d orbitals Fe's Mössbauer splittings were mostly 1.6 to 3 times too large."}, "notes": ["The gradients are for atoms at rest. Vzz is the tensor's principal value of largest size. A coupling is the size of eQVzz/h, for the isotope's tabulated quadrupole moment Q (Stone, IAEA, INDC(NDS)-0833, 2021).", "The gradients are those of the magnetic state, whose order, uneven filling of the orbitals or slight distortion can give a site a gradient or an asymmetry that the structure's symmetry forbids. Where it makes a site's atoms differ, the largest is given. An NQR line leaves out the hyperfine field of that order, which would split it.", "The remaining notes are on the crystal's structure and ground state.", "r²SCAN makes azides too stable beside N₂. So an azide can seem stable though the real one would release energy by giving off N₂.", "r²SCAN can choose the wrong magnetic order, or give one to a crystal that really has none."], "caution": "Some of these results are doubtful; see the notes after them.", "values": {"sites": {"Sr": {"Vzz_1e21_V_per_m2": 10.9, "asymmetry": 0.99, "isotope": "87Sr", "quadrupole_coupling_size_MHz": 80.1, "highest_NQR_line_MHz": 12.2}, "N": {"Vzz_1e21_V_per_m2": -0.31, "asymmetry": 0.66, "Vzz_axis": "at right angles to c (towards a neighbouring N)", "isotope": "14N", "quadrupole_coupling_size_MHz": 0.153, "highest_NQR_line_MHz": 0.14}}}, "structure": {"cell": {"a": 4.357, "c": 5.277}, "sites": [["Sr", "2a", 0, 0, 0], ["N", "4f", 0.399, 0.399, 0]], "relaxed_in": "r²SCAN", "starting_structure": "a calculated one from the Open Quantum Materials Database"}, "ground_state": {"method": "r²SCAN", "program": "dft", "energy_above_hull_meV_per_atom": 60, "magnetic_order": "antiferromagnetic"}, "notes_on_the_results": {"notes": ["By Löwdin's projections, N's p orbital along the axis of Vzz holds 1.22 electrons, and the two across it 1.29 each on average. These counts move charge from anions to cations, so they compare only between sites with like neighbours, and to about 0.03 electron. In our tests an imbalance of under 0.2 electron followed the gradient poorly.", "Where the asymmetry is near 1, Vzz's sign and axis say little.", "The remaining notes are on the crystal's structure and ground state.", "The crystal lies 60 meV per atom above another structure of this formula, a measured one (COD 1534678) in space group I4/mmm.", "In r²SCAN, a gap as narrow as this crystal's is often half the real one, or less."]}, "run_times": {"this_property": ["r²SCAN single point with electric field gradients (12 atoms, 200 k-points, spin-polarised): 65 s on 4 vCPUs (Intel Xeon).", "r²SCAN single point (12 atoms, 200 k-points, spin-polarised): 84 s on 4 vCPUs (Intel Xeon).", "Together these used 9.9 vCPU-minutes."]}}